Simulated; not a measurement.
{"formula": "Zn2MnTa2O8", "space_group": "C2/c", "property": "lattice thermal conductivity", "of": {"temperature_K": 300}, "method": {"name": "the phonons' Boltzmann equation with three-phonon, four-phonon and isotope scattering but none by spins, and wave-like tunnelling between branches, on forces from r²SCAN+U", "program": "The DFT code, phono3py 4.13 and FourPhonon 1.3, with our own scripts for the force constants", "known_error": "In our test of r²SCAN near 300 K on 44 crystals that are bonded in three dimensions, it lay typically 13% above single crystals' measured values and 50% above polycrystals', and one in ten was off by a factor of 2. None of those was a metal or a magnet, or held hydrogen."}, "notes": ["The conductivity is a mean over directions, for the perfect lattice as it is at 0 K, whether or not that survives to this temperature.", "The force constants were fitted to the forces in 70 randomly displaced supercells, with Born charges found by perturbation theory with PBEsol+U, on the crystal as relaxed in that, with a U of 3.9 eV on Mn.", "The forces are those of the antiferromagnetic state that was calculated, at 0 K. Heat that the spins carry is left out, and so is their scattering of phonons. That scattering would lower the lattice's part, above all where the spins are disordered. In our test at 300 K, MnF₂, MnO and MnTe, and NiO and Fe₂O₃ with a U, came out at 0.7 to 1.4 times their measured conductivities, but Cr₂O₃ at 3.4 times.", "The strongest bonds set the cubic forces' share, which says little of a loosely held atom.", "The carriers' medians are weighted by the heat that each mode carries, and that of the free path needn't be the product of the other two. These medians follow whichever modes still carry the heat, so more scattering can raise them.", "Branches are counted from the lowest at each wavevector.", "The phonons' mesh has 210 wavevectors, and a listed mode's share of the heat is that of all its equivalent wavevectors together. The modes nearest Γ also stand for the longer waves that the mesh misses, so their shares, and those of the lowest frequencies, depend on the mesh.", "Tunnelling between branches is in the conductivity, and is left out of the shares of the heat and of the medians.", "The grains' walls are taken to scatter every phonon. The values by axis within one grain have the bulk crystal's tunnelling.", "The heat capacity and the diffusivity too are the vibrations' alone.", "Wavevectors q are in the reciprocal axes of the conventional cell.", "The values leave out spin–orbit coupling.", "The remaining notes are on the crystal's structure and ground state.", "In our tests on oxides of divalent Mn or Ni, the gap in r²SCAN with a U was mostly too narrow, by up to 1.8 eV.", "r²SCAN+U can choose the wrong magnetic order, or give one to a crystal that really has none."], "structure": {"cell": {"a": 19.35, "b": 5.911, "c": 5.243, "beta": 90.22}, "sites": [["Zn", "8f", 0.22, 0.1522, 0.2341], ["Mn", "4e", 0, 0.156, 0.25], ["Ta", "8f", 0.1173, 0.3404, 0.7339], ["O", "8f", 0.0609, 0.1254, 0.5935], ["O", "8f", 0.0718, 0.3908, 0.0656], ["O", "8f", 0.1805, 0.396, 0.4354], ["O", "8f", 0.1941, 0.1466, 0.8649]], "relaxed_in": "r²SCAN+U (U = 1.7 eV on Mn)", "starting_structure": "a measured one from the Crystallography Open Database"}, "values": {"conductivity_W_per_m_K": 4.1, "conductivity_by_axis_W_per_m_K": {"a": 3.2, "b": 3.7, "c": 5.3}, "isotopically_pure_conductivity_W_per_m_K": 4.1, "conductivity_in_100_nm_grains_W_per_m_K": 2.8, "conductivity_by_axis_within_one_100_nm_grain_W_per_m_K": {"a": 2.0, "b": 2.7, "c": 3.8}, "frequency_below_which_heat_is_carried_in_100_nm_grains_cm-1": {"50%": 60, "90%": 217}, "percent_of_heat_by_the_lowest_three_branches_in_100_nm_grains": 60, "lattice_thermal_diffusivity_mm2_per_s": 1.5, "isochoric_heat_capacity_MJ_per_m3_K": 2.78, "heat_carriers": {"median_free_path_nm": 41, "median_speed_km_per_s": 2.4, "median_lifetime_ps": 16, "percent_of_heat_capacity_that_carries_half_the_heat": 0.58}, "frequency_below_which_heat_is_carried_cm-1": {"50%": 48, "90%": 170}, "percent_of_heat_by_frequency_cm-1": {"0 to 50": 54, "50 to 100": 27, "100 to 150": 6, "150 to 200": 5, "200 to 250": 2, "250 to 300": 1, "over 300": 4}, "percent_of_heat_by_branch": {"1": 24, "2": 34, "3": 15, "4": 3, "5": 4, "6": 1, "7 to 78": 20}, "modes_that_carry_the_most_heat": [{"branch": 3, "at": "q = (1/3, 0, 0)", "equivalent_wavevectors": 2, "frequency_cm-1": 29, "speed_km_per_s": 5.0, "lifetime_ps": 63, "percent_of_heat": 5.6}, {"branch": 2, "at": "q = (0, 0, 1/7)", "equivalent_wavevectors": 2, "frequency_cm-1": 28, "speed_km_per_s": 3.0, "lifetime_ps": 69, "percent_of_heat": 4.3}, {"branch": 2, "at": "q = (1/3, 1/5, 0)", "equivalent_wavevectors": 4, "frequency_cm-1": 36, "speed_km_per_s": 2.7, "lifetime_ps": 33, "percent_of_heat": 3.5}, {"branch": 2, "at": "q = (0, 1/5, 0)", "equivalent_wavevectors": 2, "frequency_cm-1": 34, "speed_km_per_s": 2.8, "lifetime_ps": 46, "percent_of_heat": 3.4}, {"branch": 2, "at": "q = (1/3, 0, 1/7)", "equivalent_wavevectors": 2, "frequency_cm-1": 30, "speed_km_per_s": 2.9, "lifetime_ps": 61, "percent_of_heat": 2.9}, {"branch": 1, "at": "q = (1/3, 0, 1/7)", "equivalent_wavevectors": 2, "frequency_cm-1": 30, "speed_km_per_s": 2.7, "lifetime_ps": 61, "percent_of_heat": 2.5}, {"branch": 1, "at": "q = (1/3, 1/5, 0)", "equivalent_wavevectors": 4, "frequency_cm-1": 31, "speed_km_per_s": 2.8, "lifetime_ps": 22, "percent_of_heat": 2.5}, {"branch": 3, "at": "q = (0, 0, 1/7)", "equivalent_wavevectors": 2, "frequency_cm-1": 49, "speed_km_per_s": 4.6, "lifetime_ps": 16, "percent_of_heat": 2.4}], "heat_capacity_weighted_anharmonic_linewidth_percent_of_frequency": 2.6, "cubic_forces_at_classical_thermal_displacements_percent_of_harmonic": 15, "four_phonon_percent_of_heat_carrying_phonons_scattering": 7, "tunnelling_percent_of_conductivity": 12}, "ground_state": {"method": "r²SCAN+U", "program": "dft", "energy_above_hull_meV_per_atom": 8, "magnetic_order": "antiferromagnetic"}, "notes_on_the_results": {"notes": ["The conductivity would be 7% higher without four-phonon scattering, and unchanged in the relaxation-time approximation.", "Our own correction for the longest sound waves, which phono3py's mesh samples poorly, gives 14% of the conductivity.", "Tunnelling isn't calculated again for the mean values without four-phonon scattering, with one isotope of each element and in grains, but is held at 0.49 W/(m K).", "By the fitted force constants, the lowest optical mode at Γ is 61 cm⁻¹, moving the atoms mostly along c, with 67% of its kinetic energy on Ta, 17% on O and 16% on Zn; and the lowest mode of the waves that double the cell, at the zone-boundary point q = (1, 0, 0), is 29 cm⁻¹, moving the atoms mostly along b, with 58% of its kinetic energy on Ta, 17% on O, 14% on Zn and 11% on Mn. Under 40 cm⁻¹ the fit can be off by tens of cm⁻¹, and can hide a weak instability.", "A separate calculation of its harmonic spectrum, by frozen waves, found no imaginary mode at its own wavevectors."]}, "run_times": {"this_property": ["Drawing of randomly displaced supercells: 3 s on 4 vCPUs (Intel Xeon).", "r²SCAN+U single point, 74 runs (spin-polarised): from 39 s (104 atoms, 3 k-points) to 6.7 min (130 atoms, 6 k-points) on 4 vCPUs, summing to 2.6 h.", "PBEsol+U single point, 2 runs (26 atoms, spin-polarised): 37 s (36 k-points) and 66 s (128 k-points) on 4 vCPUs.", "PBEsol+U relaxation (26 atoms, 36 k-points, spin-polarised, 6 steps): 42 s on 4 vCPUs (AMD EPYC 9R45).", "PBEsol+U single point with band energies, 3 runs (26 atoms, 128 k-points, spin-polarised): from 90 s (bands at 15 k-points) to 8.5 min (bands at 74 k-points) on 4 vCPUs, summing to 14 min.", "PBEsol+U DFPT permittivity and Born charges with their ground state (26 atoms, 36 k-points, 240-point k-mesh for the field's response in a reduced basis, spin-polarised): 4.8 min on 32 vCPUs (Intel Xeon).", "phono3py and FourPhonon, phonon Boltzmann transport with three-phonon scattering and randomly sampled four-phonon processes, after a fit of force constants to given forces (26 atoms, 210 three-phonon q-points): 8.0 min on 16 vCPUs (Intel Xeon).", "Together these used 16 vCPU-hours."]}}